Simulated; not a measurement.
{"formula": "Ca2RhSnO6", "space_group": "P2_1/c", "property": "lattice thermal conductivity", "of": {"temperature_K": 300}, "method": {"name": "the phonons' Boltzmann equation with three-phonon, four-phonon and isotope scattering but none by spins, and wave-like tunnelling between branches, on forces from r²SCAN", "program": "The DFT code, phono3py 4.13 and FourPhonon 1.3, with our own scripts for the force constants", "known_error": "In our test of r²SCAN near 300 K on 44 crystals that are bonded in three dimensions, it lay typically 13% above single crystals' measured values and 50% above polycrystals', and one in ten was off by a factor of 2. None of those was a metal or a magnet, or held hydrogen."}, "notes": ["The crystal is taken as perfectly ordered, and any mixing of its elements on one kind of site, as in a solid solution, would usually lower the conductivity, and greatly if their masses differ widely.", "The conductivity is a mean over directions, for the perfect lattice as it is at 0 K, whether or not that survives to this temperature.", "The force constants were fitted to the forces in 34 randomly displaced supercells, without the long-range forces of Born charges, for which the crystal's gap in r²SCAN is too narrow.", "The forces are those of the antiferromagnetic state that was calculated, at 0 K. Heat that the spins carry is left out, and so is their scattering of phonons. That scattering would lower the lattice's part, above all where the spins are disordered. In our test at 300 K, MnF₂, MnO and MnTe, and NiO and Fe₂O₃ with a U, came out at 0.7 to 1.4 times their measured conductivities, but Cr₂O₃ at 3.4 times.", "The strongest bonds set the cubic forces' share, which says little of a loosely held atom.", "The carriers' medians are weighted by the heat that each mode carries, and that of the free path needn't be the product of the other two. These medians follow whichever modes still carry the heat, so more scattering can raise them.", "Branches are counted from the lowest at each wavevector.", "The phonons' mesh has 315 wavevectors, and a listed mode's share of the heat is that of all its equivalent wavevectors together. The modes nearest Γ also stand for the longer waves that the mesh misses, so their shares, and those of the lowest frequencies, depend on the mesh.", "Tunnelling between branches is in the conductivity, and is left out of the shares of the heat and of the medians.", "An element's sites are numbered in the order in which the structure lists them.", "The heat capacity and the diffusivity too are the vibrations' alone.", "Wavevectors q are in the reciprocal axes of the conventional cell.", "The values leave out spin–orbit coupling.", "The remaining notes are on the crystal's structure and ground state.", "The magnetic orders were compared without spin–orbit coupling, which is strong on Rh, and can change which is lowest.", "r²SCAN can choose the wrong magnetic order, or give one to a crystal that really has none."], "caution": "The crystal's structure or ground state is in some doubt; see the notes after the results.", "values": {"conductivity_W_per_m_K": 7.4, "conductivity_by_axis_W_per_m_K": {"a": 7.2, "b": 7.4, "c": 6.8}, "principal_conductivities_W_per_m_K": [6.7, 7.4, 7.9], "isotopically_pure_conductivity_W_per_m_K": 7.4, "conductivity_in_100_nm_grains_W_per_m_K": 5.0, "conductivity_by_axis_within_one_100_nm_grain_W_per_m_K": {"a": 4.9, "b": 5.1, "c": 4.7}, "frequency_below_which_heat_is_carried_in_100_nm_grains_cm-1": {"50%": 95, "90%": 240}, "percent_of_heat_by_the_lowest_three_branches_in_100_nm_grains": 61, "lattice_thermal_diffusivity_mm2_per_s": 2.7, "isochoric_heat_capacity_MJ_per_m3_K": 2.76, "heat_carriers": {"median_free_path_nm": 37, "median_speed_km_per_s": 3.4, "median_lifetime_ps": 9.5, "percent_of_heat_capacity_that_carries_half_the_heat": 0.72}, "frequency_below_which_heat_is_carried_cm-1": {"50%": 81, "90%": 205}, "percent_of_heat_by_frequency_cm-1": {"0 to 50": 19, "50 to 100": 48, "100 to 150": 17, "150 to 200": 6, "200 to 250": 5, "250 to 300": 3, "over 300": 3}, "percent_of_heat_by_branch": {"1": 24, "2": 20, "3": 28, "4": 5, "5": 4, "6": 1, "7 to 60": 18}, "modes_that_carry_the_most_heat": [{"branch": 3, "at": "q = (0, 1/7, 0)", "equivalent_wavevectors": 2, "frequency_cm-1": 59, "speed_km_per_s": 6.9, "lifetime_ps": 26, "percent_of_heat": 4.0}, {"branch": 3, "at": "q = (1/9, 0, 0)", "equivalent_wavevectors": 2, "frequency_cm-1": 57, "speed_km_per_s": 6.7, "lifetime_ps": 30, "percent_of_heat": 3.8}, {"branch": 3, "at": "q = (1/9, 0, −1/5)", "equivalent_wavevectors": 2, "frequency_cm-1": 53, "speed_km_per_s": 6.5, "lifetime_ps": 25, "percent_of_heat": 2.9}, {"branch": 3, "at": "q = (0, 1/7, 1/5)", "equivalent_wavevectors": 4, "frequency_cm-1": 86, "speed_km_per_s": 6.7, "lifetime_ps": 12, "percent_of_heat": 2.8}, {"branch": 3, "at": "q = (1/9, 1/7, −1/5)", "equivalent_wavevectors": 4, "frequency_cm-1": 81, "speed_km_per_s": 6.6, "lifetime_ps": 12, "percent_of_heat": 2.7}, {"branch": 3, "at": "q = (1/9, 1/7, 0)", "equivalent_wavevectors": 4, "frequency_cm-1": 84, "speed_km_per_s": 6.8, "lifetime_ps": 12, "percent_of_heat": 2.6}, {"branch": 3, "at": "q = (0, 0, 1/5)", "equivalent_wavevectors": 2, "frequency_cm-1": 63, "speed_km_per_s": 7.1, "lifetime_ps": 18, "percent_of_heat": 2.6}, {"branch": 1, "at": "q = (1/9, 1/7, 0)", "equivalent_wavevectors": 4, "frequency_cm-1": 41, "speed_km_per_s": 3.4, "lifetime_ps": 34, "percent_of_heat": 1.9}], "heat_capacity_weighted_anharmonic_linewidth_percent_of_frequency": 1.6, "cubic_forces_at_classical_thermal_displacements_percent_of_harmonic": 17, "four_phonon_percent_of_heat_carrying_phonons_scattering": 7, "tunnelling_percent_of_conductivity": 7}, "structure": {"cell": {"a": 5.423, "b": 5.648, "c": 9.408, "beta": 124.58}, "sites": [["Ca", "4e", 0.2336, 0.0575, 0.7497], ["Rh", "2a", 0, 0, 0], ["Sn", "2d", 0.5, 0, 0.5], ["O", "4e", 0.1412, 0.2006, 0.4458], ["O", "4e", 0.2471, 0.6965, 0.449], ["O", "4e", 0.3461, 0.037, 0.2444]], "relaxed_in": "r²SCAN", "starting_structure": "a calculated one from the Alexandria database"}, "ground_state": {"method": "r²SCAN", "program": "dft", "energy_above_hull_meV_per_atom": 51, "magnetic_order": "antiferromagnetic"}, "notes_on_the_results": {"notes": ["The direction of the lowest principal value lies 16° from c.", "The conductivity would be 8% higher without four-phonon scattering, and unchanged in the relaxation-time approximation.", "Our own correction for the longest sound waves, which phono3py's mesh samples poorly, gives 16% of the conductivity.", "The grains' walls are taken to scatter every phonon. The conductivity in grains includes 0.50 W/(m K) of tunnelling, which was calculated again with the walls' scattering added to the modes' widths. The values by axis within one grain include tunnelling.", "Tunnelling isn't calculated again for the mean values without four-phonon scattering and with one isotope of each element, but is held at 0.49 W/(m K).", "By the fitted force constants, the lowest optical mode at Γ is 108 cm⁻¹, with 32% of its kinetic energy on Sn, 25% on O (12% on O1 and 12% on O2), 22% on Rh and 21% on Ca; and the lowest mode of the waves that double the cell, at q = (0, 0, 1/2), is 74 cm⁻¹, moving the atoms mostly along a, with 34% of its kinetic energy on Sn, 24% on O, 24% on Rh and 18% on Ca. A mode can be low because its atoms are heavy, so these shares needn't show which atom is held most loosely.", "A separate calculation of its harmonic spectrum, by frozen waves, found no imaginary mode at its own wavevectors.", "The remaining notes are on the crystal's structure and ground state.", "The ground state's band edges weren't searched for again with spin–orbit coupling, so its gap with that may be too wide.", "Without a U, the gap in r²SCAN of a compound with moments on an open d shell can be several times too narrow."]}, "run_times": {"this_property": ["Drawing of randomly displaced supercells: 3 s on 4 vCPUs (Intel Xeon).", "r²SCAN single point, 38 runs (spin-polarised): from 1.8 min (120 atoms, 18 k-points) to 21 min (160 atoms, 18 k-points) on 16 vCPUs, summing to 5.6 h.", "r²SCAN single point, 2 runs (200 atoms, 32 k-points, spin-polarised): 10 to 12 min each on 32 vCPUs (Intel Xeon).", "phono3py and FourPhonon, phonon Boltzmann transport with three-phonon scattering and randomly sampled four-phonon processes, after a fit of force constants to given forces (20 atoms, 315 three-phonon q-points): 3.5 min on 16 vCPUs (AMD EPYC).", "Together these used 103 vCPU-hours."]}}